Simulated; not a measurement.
{"material": "amorphous Si₇₂Y₂₈ oxynitride with 52% N", "nominal_atomic_percent": {"N": 31.0, "O": 28.62, "Si": 29.08, "Y": 11.31}, "how_its_cells_were_made": "The learned potential PET-MAD-S 1.6 cooled 6 melts of about 102 atoms (starting temperature 3900 to 4200 K) at 85 to 92 K/ps, with its pressure corrected to DFT's, to 45% of their starting temperature, and then to 300 K in a few ps. VASP, in r²SCAN+rVV10 without spin, then relaxed each glass's atoms and volume at 0 K. Springs kept the hot anions from pairing. So fast a quench leaves more disorder than a real glass has, and the composition may really crystallise or unmix.", "cells": 6, "density": {"method": "The volume that VASP's r²SCAN+rVV10 gave after the learned potential's quench.", "known_error": "It was 4% from the measured density (root mean square) in 45 oxide glasses and dense films.", "g_per_cm3": 3.64}, "thermal_conductivity": {"method": "Calculated by the harmonic theory of Allen and Feldman, in r²SCAN+rVV10 without spin, by our plane-wave PAW DFT code. That relaxed each cell's atoms again at its volume, to 0.003 eV/Å, and found its force constants by perturbation theory, at 500 eV and Γ. They were interpolated to 4×4×4 wavevectors, with the long-ranged forces of the Born charges. A mode's diffusivity sums its couplings to the others by the heat flux, and we gave that sum's delta function a Gaussian's standard deviation of 1.4 to 1.5 meV, which is four spacings of the lower half of the modes. The modes have Bose–Einstein statistics, and the structure is frozen at every temperature. Anharmonicity, the long free paths of sound waves, any electrons' heat and a film's interfaces are left out.", "known_error": "It usually reads low, and it failed its check on films. For about 55 bulk oxide glasses at room temperature, it gave a median 0.8 of the measured value, and 0.65 to 1.1 for eight in ten. About a quarter of those were measured as diffusivities, which we multiplied by our own heat capacities. For 19 oxide and nitride films the median was 0.8 too, but that range was 0.5 to 1.6, and it predicted the changes between one laboratory's films no better than assuming none. In–Zn and In–Ga–Zn oxides read 0.45 to 0.75, and no oxide of Hf or Zr could be checked. Other temperatures are nearly unchecked, and the cold values can be much lower still, as Si₃N₄'s was at 100 K.", "numerical_tests": "In tests on three to fourteen oxide cells each, other k-points, a higher cutoff or HSE06 moved the value at 300 K by under 2%. Twice the atoms moved Al₂O₃'s by 2%, and SiO₂'s by −1 ± 8%. VASP's force constants, with our own sum, agreed within 3% in two cells.", "at_300_k_w_per_m_k": 0.895, "its_standard_error_over_the_cells": 0.02, "by_cell_at_300_k_w_per_m_k": {"1": 0.896, "2": 0.915, "3": 0.962, "4": 0.801, "5": 0.912, "6": 0.885}, "thermal_diffusivity_at_300_k_mm2_per_s": 0.429, "by_temperature_w_per_m_k": {"100 K": 0.397, "150 K": 0.582, "200 K": 0.718, "250 K": 0.819, "300 K": 0.895, "400 K": 0.998, "500 K": 1.06, "600 K": 1.1}}, "minimum_thermal_conductivity": {"method": "Cahill and Pohl's formula, for comparison, with the speeds of sound from Voigt's averages of VASP's r²SCAN+rVV10 elastic constants. For those a learned potential proposed how the ions follow a strain.", "known_error": "For about 75 oxides and nitrides, the value at 300 K was a median 1.0 times the measured one, and 0.7 to 1.6 for eight in ten. Such cells' Young's moduli average about a fifth under the measured ones, so the speeds are probably a tenth low.", "longitudinal_and_transverse_speeds_km_per_s": [7.11, 3.89], "at_300_k_w_per_m_k": 1.2, "at_high_temperature_w_per_m_k": 1.5}, "thermodynamics": {"method": "Our harmonic sums over the same r²SCAN+rVV10 modes of our DFT code, at constant volume.", "known_error": "They weren't checked against measurements. They leave out anharmonicity, expansion, the glass transition and the configurational entropy.", "heat_capacity_j_per_g_k": {"100 K": 0.193, "150 K": 0.314, "200 K": 0.417, "250 K": 0.503, "300 K": 0.573, "400 K": 0.676, "500 K": 0.743, "600 K": 0.788}, "vibrational_entropy_at_300_k_j_per_k_and_mole_of_atoms": 14.2, "zero_point_energy_mev_per_atom": 96.0}, "vibrations": {"method": "Our sums over the same harmonic r²SCAN+rVV10 modes and Allen–Feldman diffusivities of our DFT code, with the cells pooled. A participation ratio is 1 where all atoms share a mode's energy equally.", "known_error": "They weren't checked against measurements. In four cells of various glasses, VASP's wavenumbers agreed within about 5 cm⁻¹ (root mean square). So small a cell describes the lowest band poorly, and overstates a localised mode's participation ratio.", "columns": ["per cent of the modes", "their mean diffusivity in mm²/s", "per cent of the conductivity at 300 K", "their mean participation ratio at Γ", "per cent of the infrared intensity at Γ, by the Born charges of every cell"], "by_wavenumber_per_cm": {"0 to 100": [4.4, 0.834, 13.6, 0.13, 0.7], "100 to 200": [12.9, 0.55, 25.2, 0.27, 2.9], "200 to 300": [13.1, 0.461, 20.0, 0.43, 3.7], "300 to 400": [12.8, 0.421, 16.1, 0.45, 4.9], "400 to 500": [11.9, 0.378, 11.6, 0.42, 8.8], "500 to 600": [9.0, 0.29, 5.7, 0.36, 7.7], "600 to 700": [6.4, 0.216, 2.5, 0.28, 5.9], "700 to 800": [6.5, 0.171, 1.5, 0.22, 12.9], "800 to 900": [7.4, 0.188, 1.5, 0.2, 20.1], "900 to 1000": [7.2, 0.21, 1.3, 0.17, 16.2], "1000 to 1100": [5.5, 0.218, 0.8, 0.14, 10.9], "1100 to 1200": [2.1, 0.137, 0.1, 0.06, 3.4], "1200 to 1300": [0.6, 0.057, 0.0, 0.02, 1.5], "1300 to 1400": [0.1, 0.046, 0.0, 0.02, 0.5]}}, "dielectric_response": {"method": "Perturbation theory in r²SCAN+rVV10 by our DFT code, on a shifted 2×2×2 mesh, with the ions' part from the harmonic modes at Γ. One soft mode can dominate that part in a cell, so these are medians over every cell.", "known_error": "These weren't themselves checked against measurements. In 356 oxide cells both constants were a median 2% above those of a method in VASP, whose static constant erred by about 25% against measured oxides. That one was 1.6 to 1.8 times too high for five of nine films with much La or Zr, and only 0.4 to 0.6 of the four highest measured constants, those of Nb₂O₅, SrTa₂O₆, LaLuO₃ and a bismuth borate.", "electronic_dielectric_constant": 3.78, "static_dielectric_constant": 11.4, "mean_born_charges_e": {"N": -2.42, "O": -2.1, "Si": 3.2, "Y": 3.71}}, "run_times": ["r²SCAN+rVV10 relaxation, perturbation theory with a field and Allen–Feldman sums in our DFT code, 6 runs (99 to 104 atoms): 388 to 558 s each on 16 vCPUs (AMD EPYC)."]}